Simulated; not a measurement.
{"formula": "LiIn5Cl6", "space_group": "C2/m", "property": "refractive index and optical absorption", "method": {"name": "r²SCAN+rVV10 by independent particles, moved to HSE06's gap, without excitons, local fields, phonons or spin–orbit coupling", "program": "dft", "known_error": "In our tests on 54 crystals with direct gaps over 1.2 eV, it missed the refractive index measured below the gap by 3% on average, while Abbe numbers were about a quarter too high, and absorption near the edge was often only half the measured."}, "notes": ["The onsets share the error of HSE06's gap. In our tests on 31 oxides and halides of Zn, Cd, Ga, In, Ge, Sn or Sb, HSE06's gap was nearly always narrower than the measured one, by 0.55 eV on average."], "caution": "Some of these results are doubtful; see the notes after them.", "values": {"refractive_index_at_long_wavelengths": 2.49, "electronic_permittivity": 6.26, "refractive_index_at_589_nm": 3.14, "refractive_index_at_589_nm_by_polarisation": {"perpendicular to the bc plane": 2.54, "along c": 2.92, "along b": 3.95}, "birefringence_at_long_wavelengths": 0.447, "birefringence_at_589_nm": 1.409, "abbe_number": null, "onset_of_direct_absorption_at_1_per_μm_eV": 1.98, "onset_above_band_gap_eV": 0.9, "onset_of_direct_absorption_at_10_per_μm_eV": 2.18, "direct_absorption_at_589_nm_per_μm": 6.6, "efficiency_of_an_ideal_solar_cell_0.5_μm_thick_by_direct_absorption_percent": 13.1}, "structure": {"cell": {"a": 8.164, "b": 11.294, "c": 7.086, "beta": 102.42}, "sites": [["Li", "2a", 0, 0, 0], ["In", "2d", 0, 0.5, 0.5], ["In", "4g", 0, 0.3489, 0], ["In", "4h", 0, 0.1939, 0.5], ["Cl", "4i", 0.1821, 0, 0.6926], ["Cl", "8j", 0.1879, 0.1526, 0.188]], "relaxed_in": "r²SCAN+rVV10", "starting_structure": "a calculated one from the Alexandria database"}, "ground_state": {"method": "r²SCAN+rVV10", "program": "dft", "energy_above_hull_meV_per_atom": 52, "magnetic_order": "none"}, "notes_on_the_results": {"notes": ["Every transition is moved up by 0.35 eV, which makes the least direct gap 1.34 eV, as in HSE06. The band gap in HSE06 is 1.08 eV, and without phonons nothing is absorbed between the two.", "The transition across r²SCAN+rVV10's least direct gap, at Γ, is forbidden or nearly so: its Kane energy 2|p|²/m is under 0.01 eV. The first transition at that point whose mean Kane energy is 1 eV or more lies 1.53 eV higher.", "Direct absorption that is under 1 per μm, but can still matter in a thick piece, begins at the least direct gap of 1.34 eV.", "Some polarisation reaches 1 per μm at 1.86 eV, and at 2.26 eV all of them do, a spread of 0.40 eV. The first polarisation lies along c and the last at 3° from a, 80° apart.", "Up to 8 eV, the mean ε₂, smoothed by 0.1 eV, has peaks of 6.2 at 3.0 eV and 6.8 at 5.3 eV.", "Light of 589 nm lies above the direct gap, so the index there is the real part of a complex one, which we haven't tested and which can change fast with the wavelength. The mean index rises by 0.1430 from 656 to 486 nm, for an Abbe number of 14.9, which doesn't count, since the crystal absorbs at or near those wavelengths.", "The mean indices, the absorption, its onsets and the efficiency are from n and k averaged over the three principal polarisations, whose permittivities are the eigenvalues of the complex tensor. The electronic permittivity is the mean of those eigenvalues in the static limit, and so needn't be the mean index squared. At 589 nm the three polarisations have indices of 2.54, 2.92 and 3.95, and coefficients 4πk/λ of 0.36, 4.3 and 15 per μm. The onsets that are given for single polarisations are for linear ones, which needn't be these. Where the polarisations differ much, a real film or powder can be far from their mean, depending on its grains' size and orientation.", "Sunlight (AM1.5G) offers 44.5 mA/cm² above the band gap of 1.08 eV, of which a film 500 nm thick on a mirror, with no reflection at its front, absorbs 18.5 by direct transitions. With only the radiative loss of a perfect absorber with that gap, a film's efficiency would be 13.1%.", "The remaining notes are on the crystal's structure and ground state.", "At its size, the gap in r²SCAN+rVV10 is typically 20 to 40% too narrow, by our tests, and can be under half the real one."]}, "run_times": {"this_property": ["HSE06 single point with band energies (12 atoms, 45 k-points, bands at 3 k-points): 17 s on 16 vCPUs (Intel Xeon).", "r²SCAN+rVV10 single point with independent-particle optics (12 atoms, 5×5×5 k-mesh, 113 bands, k·p interpolation between the k-points): 21 s on 16 vCPUs (Intel Xeon).", "r²SCAN+rVV10 single point with independent-particle optics (12 atoms, 5×5×5 k-mesh, 1 k-point for the optics, 19 empty bands): 24 s on 16 vCPUs (Intel Xeon).", "Together these used 17 vCPU-minutes."]}}